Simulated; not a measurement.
{"formula": "VO(SO4)·3H2O", "space_group": "P2_1/c", "property": "effective masses", "method": {"name": "r²SCAN+U+rVV10 without spin–orbit coupling or phonons, as the bare bands' conductivity masses, averaged over each edge's carriers at 300 K", "program": "The DFT code and BoltzTraP2 26.3.1"}, "notes": ["A carrier's mass is the harmonic mean over directions.", "The distance to the next band is the least at one k-point, among the states within 0.1 eV of the edge.", "A density-of-states mass is that of one band with both spins which would hold as many carriers.", "The moments are held in their order, which a real crystal may have lost at 300 K. Another order, even of nearly the same energy, can halve or double a heavy mass.", "Values are capped at 50 mₑ. A heavier mass is only rough, and the interpolation's noise can make it far too light.", "These masses can depend strongly on the U, and with the same U two codes differed by a quarter in one of our tests. Real carriers in such a crystal may hop as small polarons, which are left out.", "Coordinates of k are in the reciprocal axes of the conventional cell.", "The remaining notes are on the crystal's structure and ground state.", "r²SCAN+U+rVV10 can choose the wrong magnetic order, or give one to a crystal that really has none.", "A U can give moments to a compound with one d electron that really has none, as it does the metal SrVO₃, and VO₂, whose ions really pair."], "caution": "Some of these results are doubtful; see the notes after them.", "values": {"electron_mass_mₑ": 38, "electron_masses_by_direction_mₑ": {"at 2° from c": 28, "along b": 37, "at 2° from the normal to the bc plane": "over 50"}, "electron_density_of_states_mass_mₑ": 14, "effective_density_of_conduction_states_at_300_K_per_cm3": 1.3e+21, "conduction_bottom_at": "zone-boundary point k = (0.5, 0.5, 0)", "distance_to_the_next_conduction_band_of_its_spin_eV": 0.0, "distance_to_the_conduction_bottom_of_the_other_spin_eV": 0.73, "hole_mass_mₑ": 36, "hole_masses_by_direction_mₑ": {"along a": 14, "along b": "over 50", "normal to the ab plane": "over 50"}, "hole_density_of_states_mass_mₑ": 13, "effective_density_of_valence_states_at_300_K_per_cm3": 1.2e+21, "valence_top_at": "zone-boundary point k = (0.5, 0.5, −0.5)", "distance_to_the_next_valence_band_of_its_spin_eV": 0.0, "distance_to_the_valence_top_of_the_other_spin_eV": 1.59}, "structure": {"cell": {"a": 7.283, "b": 7.296, "c": 12.02, "beta": 108.91}, "sites": [["V", "4e", 0.1937, 0.2217, 0.1257], ["H", "4e", 0.0272, 0.0134, 0.3774], ["H", "4e", 0.1489, 0.5237, 0.2431], ["H", "4e", 0.3135, 0.5156, 0.0209], ["H", "4e", 0.3279, 0.1544, 0.4449], ["H", "4e", 0.4325, 0.7583, 0.3239], ["H", "4e", 0.4831, 0.7136, 0.7074], ["S", "4e", 0.261, 0.6403, 0.488], ["O", "4e", 0.0688, 0.6955, 0.4961], ["O", "4e", 0.1035, 0.0335, 0.6649], ["O", "4e", 0.1783, 0.0942, 0.2287], ["O", "4e", 0.2449, 0.096, 0.4836], ["O", "4e", 0.2612, 0.6492, 0.3664], ["O", "4e", 0.3058, 0.049, 0.0339], ["O", "4e", 0.4088, 0.7334, 0.0634], ["O", "4e", 0.4699, 0.1877, 0.7073]], "relaxed_in": "r²SCAN+U+rVV10 (U = 1 eV on V)", "starting_structure": "a measured one from the Crystallography Open Database"}, "ground_state": {"method": "r²SCAN+U+rVV10", "program": "dft", "energy_above_hull_meV_per_atom": 2, "magnetic_order": "ferromagnetic", "kind_of_order_is_decided_in_this_method": false}, "notes_on_the_results": {"notes": ["Electrons, whose edge lies at the zone-boundary point k = (0.5, 0.5, 0): 28.3 mₑ at 2° from c, 37.3 along b and 60 at 2° from the normal to the bc plane, with a harmonic mean of 38.1. Their density-of-states mass, that of one band with both spins which would hold as many carriers as all their valleys do, is 13.9 mₑ. Two bands of one spin meet at the edge, to within 5 meV. The other spin's edge lies about 0.73 eV higher.", "The valence band comes within 0.02 eV of its top at the zone-boundary point k = (0.5, 0.5, 0) too.", "Holes, whose edge lies at the zone-boundary point k = (0.5, 0.5, −0.5): 14.0 mₑ along a, 89 along b and 3400 normal to the ab plane, with a harmonic mean of 36.2. Their band comes within 0.02 eV of that edge at the zone-boundary point k = (0.5, 0.5, 0), where the gap counts as direct. Their density-of-states mass, that of one band with both spins which would hold as many carriers as all their valleys do, is 13.2 mₑ. Two bands of one spin meet at the edge, to within 5 meV. The other spin's edge lies about 1.59 eV lower.", "The remaining notes are on the crystal's structure and ground state.", "The magnetic order is undecided, since the lowest states are too close to rank with confidence."], "on_the_method": {"known_error": "We have no test on magnets or on crystals of molecules or on bands as narrow as its electrons' and holes', whose masses depend strongly on the functional and the U, and whose real carriers often hop as small polarons."}}, "run_times": {"this_property": ["r²SCAN+U+rVV10 single point with band energies, 5 runs (64 atoms, 75 k-points, spin-polarised): from 63 s (bands at 32 k-points) to 4.5 min (bands at 320 k-points) on 16 vCPUs (Intel Xeon), summing to 13 min.", "BoltzTraP2, band interpolation and Boltzmann transport (64 atoms, 12 bands, 84 irreducible k-points): 3 s on 4 vCPUs (Intel Xeon).", "Together these used 3.4 vCPU-hours."]}}